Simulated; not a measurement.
{"formula": "Mg2NbN3", "space_group": "C2/m", "property": "elastic stiffness", "method": {"name": "r²SCAN, from the stresses under small strains with the atoms relaxed, at 0 K", "program": "dft", "known_error": "In our tests of r²SCAN on semiconductors and insulators without moments, the bulk modulus was typically 6% from the measured one (167 crystals), and the shear modulus 4%, mostly too high (57)."}, "notes": ["The remaining notes are on the crystal's structure and ground state.", "The gap in r²SCAN is typically 20 to 30% too narrow, by our tests."], "caution": "Some of these results are doubtful; see the notes after them.", "structure": {"cell": {"a": 5.356, "b": 9.261, "c": 5.347, "beta": 109.67}, "sites": [["Mg", "2a", 0, 0, 0], ["Mg", "2d", 0, 0.5, 0.5], ["Mg", "4g", 0, 0.3368, 0], ["Nb", "4h", 0, 0.1682, 0.5], ["N", "4i", 0.2322, 0, 0.7388], ["N", "8j", 0.2484, 0.1738, 0.2666]], "relaxed_in": "r²SCAN", "starting_structure": "a calculated one from the Materials Project"}, "values": {"bulk_modulus_GPa": null, "shear_modulus_GPa": null, "young_modulus_GPa": null, "poisson_ratio": null, "elastically_stable": null, "elastic_constants_GPa": null, "density_g_per_cm3": 4.88}, "ground_state": {"method": "r²SCAN", "program": "dft", "energy_above_hull_meV_per_atom": 17, "magnetic_order": "none"}, "notes_on_the_results": {"notes": ["A strain of about 1% moves atoms by up to 0.15 Å, too far for the stresses to be taken as linear in it, so there are no reliable elastic constants. The crystal is very soft along that motion, or unstable. Atoms of the site Nb move furthest, one of them roughly along [102], under the strain ε₂ = +1%, ε₄ = −1.5% (x along a and y in the plane of a and b).", "A linear fit to the stresses all the same gives, in GPa, C₁₁ = 436, C₁₂ = 76.3, C₁₃ = 68.2, C₂₂ = 369, C₂₃ = 32.1, C₃₃ = 406, C₄₄ = 115, C₅₅ = 119, C₆₆ = 149, C₁₅ = 34.7, C₂₅ = −23.5, C₃₅ = 3.2, C₄₆ = −32.8 (atoms relaxed under strains of about 1%, x along a and y in the plane of a and b). Hill's mean of those gives a bulk modulus of 173 GPa and a shear modulus of 140 GPa. These numbers may be far off, and don't count as results.", "The remaining notes are on the crystal's structure and ground state.", "The crystal lies 17 meV per atom above another structure of this formula, one from the Materials Project in space group C2/c."]}, "run_times": {"this_property": ["r²SCAN relaxation in a fixed cell for the elastic constants, 8 runs (12 atoms, 160 k-points): from 8 s (4 steps) to 22 s (8 steps) on 16 vCPUs (AMD EPYC), summing to 1.8 min."]}}